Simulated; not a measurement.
{"formula": "Pd6In2H", "space_group": "Fm-3m", "property": "electric field gradients and quadrupole couplings", "method": {"name": "r²SCAN", "program": "our DFT code", "known_error": "In our tests on 74 crystals, 83 quadrupole couplings of various elements lay typically 10% from the measured ones, and within 25% four times in five, though small ones can be far off."}, "notes": ["The gradients are for atoms at rest. Vzz is the tensor's principal value of largest size. A coupling is the size of eQVzz/h, for the isotope's tabulated quadrupole moment Q (Stone, IAEA, INDC(NDS)-0833, 2021).", "Spin–orbit coupling is left out, which can move the gradients at and beside In. In our tests it moved some heavy elements' by next to nothing, and Bi's in Bi₂Se₃ by over half.", "The gradient at Pd is what is left of large parts that cancel. In our repeats of gradients over 0.3 × 10²¹ V/m² that passed our other checks, our DFT code's and VASP's sizes differed by over a quarter at 3 of 36 sites of Pd and 12 of 55 of Pt.", "Our tests had no ²H."], "values": {"sites": {"Pd": {"Vzz_1e21_V_per_m2": -5.99, "asymmetry": 0.0, "Vzz_axis": "along ⟨100⟩ (towards a neighbouring H)", "isotope": "105Pd", "quadrupole_coupling_size_MHz": 95.5, "highest_NQR_line_MHz": 28.7}, "In": {"Vzz_1e21_V_per_m2": 0.0}, "H": {"Vzz_1e21_V_per_m2": 0.0}}}, "structure": {"cell": {"a": 8.04}, "sites": [["Pd", "24e", 0.2514, 0, 0], ["In", "8c", 0.25, 0.25, 0.25], ["H", "4a", 0, 0, 0]], "relaxed_in": "r²SCAN", "starting_structure": "a calculated one from the Alexandria database"}, "ground_state": {"method": "r²SCAN", "program": "our DFT code", "energy_above_hull_meV_per_atom": 10, "magnetic_order": "none"}, "notes_on_the_results": {"notes": ["Among the atoms of Pd, Vzz lies along 3 different directions.", "By Löwdin's projections, Pd's d orbitals hold 9.39 electrons, and dxy + dx²−y² − (dxz + dyz)/2 − dz² is +0.01, with z along the axis of Vzz. These counts move charge from anions to cations, so they compare only between sites with like neighbours, and to about 0.03 electron. A positive imbalance makes Vzz more positive, but uneven p orbitals, which aren't counted, often outweigh it."]}, "run_times": {"this_property": ["Our DFT code, r²SCAN single point with electric field gradients, 2 runs (9 atoms): 20 s (11×11×11 k-mesh) and 34 s (15×15×15 k-mesh) on 4 vCPUs (Intel Xeon).", "Our DFT code, r²SCAN single point (9 atoms, 9×9×9 k-mesh): 19 s on 4 vCPUs (Intel Xeon).", "Together these used 4.9 vCPU-minutes."]}}